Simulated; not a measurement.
{"formula": "Sr2Ta2O7", "space_group": "Cmc2_1", "property": "effective masses", "method": {"name": "r²SCAN without spin–orbit coupling or phonons, as the bare bands' conductivity masses, averaged over each edge's carriers at 300 K", "program": "The DFT code and BoltzTraP2 26.3.1", "known_error": "In our tests against HSE06 with spin–orbit coupling, r²SCAN's mean masses were 8% off for the electrons of 12 semiconductors and 13% off for the holes of nine, which were mostly too light."}, "notes": ["A carrier's mass is the harmonic mean over directions.", "The distance to the next band is the least at one k-point, among the states within 0.1 eV of the edge.", "Spin–orbit coupling on its heavy atoms can change the masses markedly.", "The remaining notes are on the crystal's structure and ground state.", "In a wide-gap oxide of Ti, V, Nb, Ta, Mo or W, the gap in r²SCAN is typically 0 to 15% below the measured edge of absorption, by our tests."], "values": {"electron_mass_mₑ": 0.93, "electron_masses_by_direction_mₑ": {"along a": 0.43, "along c": 1.7, "along b": 3.2}, "electron_density_of_states_mass_mₑ": 1.1, "effective_density_of_conduction_states_at_300_K_per_cm3": 2.7e+19, "conduction_bottom_at": "Γ", "distance_to_the_next_conduction_band_eV": 0.22, "hole_mass_mₑ": 2.9, "hole_masses_by_direction_mₑ": {"along c": 1.4, "along b": 3.8, "along a": 24}, "hole_density_of_states_mass_mₑ": 6.0, "effective_density_of_valence_states_at_300_K_per_cm3": 3.7e+20, "valence_top_at": "Γ", "distance_to_the_next_valence_band_eV": 0.01}, "structure": {"cell": {"a": 3.959, "b": 27.291, "c": 5.7}, "sites": [["Sr", "4a", 0, 0.0533, 0], ["Sr", "4a", 0, 0.2133, 0.4835], ["Ta", "4a", 0, 0.3402, 0.4918], ["Ta", "4a", 0, 0.4449, 0.9975], ["O", "4a", 0, 0.0471, 0.501], ["O", "4a", 0, 0.1494, 0.9979], ["O", "4a", 0, 0.292, 0.7231], ["O", "4a", 0, 0.2954, 0.2468], ["O", "4a", 0, 0.3985, 0.7515], ["O", "4a", 0, 0.403, 0.267], ["O", "4a", 0, 0.4978, 0.7411]], "relaxed_in": "r²SCAN", "starting_structure": "a calculated one from the Materials Project"}, "ground_state": {"method": "r²SCAN", "program": "dft", "energy_above_hull_meV_per_atom": 0, "magnetic_order": "none"}, "run_times": {"this_property": ["r²SCAN single point with band energies, 5 runs (22 atoms, 40 k-points): from 9 s (bands at 38 k-points) to 78 s (bands at 320 k-points) on 16 vCPUs (AMD EPYC), summing to 3.8 min.", "BoltzTraP2, band interpolation and Boltzmann transport (22 atoms, 9 bands, 252 irreducible k-points): 7 s on 4 vCPUs (Intel Xeon).", "Together these used 62 vCPU-minutes."]}}